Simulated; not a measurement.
{"formula": "Na2Li2NiTeO6", "space_group": "C2", "property": "band gap", "method": {"name": "HSE06, without phonons or spin–orbit coupling, but for the values that name the coupling", "program": "dft", "known_error": "In our tests on 44 magnetic insulators of 3d metals, HSE06 missed the measured gap, mostly an edge of absorption, by 0.7 eV on average, and was usually too wide."}, "notes": ["Whether the gap is direct is judged in the zone of the magnetic cell, which is twice as large as the crystal's primitive cell and folds its bands.", "Excitations within a partly filled d shell can absorb light far below this gap.", "That is with the moments along c, and is only an estimate, since a magnet's band edges may be other states in the two methods.", "The remaining notes are on the crystal's structure and ground state.", "r²SCAN+U can choose the wrong magnetic order, or give one to a crystal that really has none."], "structure": {"cell": {"a": 5.369, "b": 9.249, "c": 5.447, "beta": 112.53}, "sites": [["Na", "2a", 0, 0, 0], ["Na", "2b", 0, 0.4876, 0.5], ["Li", "2a", 0, 0.3247, 0], ["Li", "2a", 0, 0.6689, 0], ["Ni", "2b", 0, 0.1541, 0.5], ["Te", "2b", 0, 0.8203, 0.5], ["O", "4c", 0.2146, 0.8044, 0.283], ["O", "4c", 0.2204, 0.9746, 0.7215], ["O", "4c", 0.2487, 0.1813, 0.2685]], "relaxed_in": "r²SCAN+U (U = 2.4 eV on Ni)", "starting_structure": "a calculated one from the Open Quantum Materials Database"}, "values": {"band_gap_eV": 4.22, "gap_type": "indirect", "least_direct_gap_eV": 4.27, "band_gap_with_spin_orbit_eV": 4.22, "sizes_of_the_largest_moments_within_atomic_spheres_μB": {"Ni": 1.71}}, "ground_state": {"method": "r²SCAN+U", "program": "dft", "energy_above_hull_meV_per_atom": 30, "band_gap_eV": 3.17, "band_gap_with_spin_orbit_eV": 3.17, "magnetic_order": "antiferromagnetic"}, "notes_on_the_results": {"notes": ["Spin–orbit coupling doesn't change the gap in r²SCAN+U on this structure, and so is taken not to change HSE06's."]}, "run_times": {"this_property": ["HSE06 single point with band energies (24 atoms, 24 k-points, bands at 4 k-points, spin-polarised): 87 s on 16 vCPUs (Intel Xeon)."]}}